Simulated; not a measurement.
{"material": "monolayer MoSSe (S side down) on VSe₂", "family": "contacts to monolayer semiconductors", "design": {"channel": "S-down-MoSSe", "contact": "VSe2", "face": null}, "system": "monolayer MoSSe (S side down) on VSe₂", "channel": "MoSSe (S side down)", "contact": "VSe₂", "contact_structure": "1T", "contact_face": "(0001)", "method": "One unstrained sheet on a slab of the contact, relaxed in r²SCAN+rVV10 by our DFT code, with 0.1 eV of Gaussian smearing, from a structure that the learned potential PET-MAD had chosen and relaxed. The free sheet's HSE06 band edges, with spin–orbit shifts from r²SCAN in VASP, are placed by the electrostatic potential at the sheet's innermost atoms. The values are the cells' weighted mean.", "check_against_measurements": {"summary": "Against published spectra of 18 monolayers on clean conductors (such as those of Bruix et al.), hole barriers were 0.20 eV off (root mean square, and 0.64 at worst), and the change from one channel to another 0.13 eV off, while three monolayer transistors' electron barriers (Xing et al. and Liu et al.) were 0.16 to 0.63 eV under the calculated ones. The change from one contact to another is much less sure: in those spectra it was 0.23 eV off, no better than predicting no change (0.20), and in devices, mostly of thicker flakes that were calculated as one sheet, it was 0.34 eV off against 0.42, a gain that rests on one laboratory's series, with only 5 of 14 large calculated changes measured at half their size or more. One more measured contact gave no result, as its relaxation didn't settle. A later comparison, with one spectrum each of MoSSe, WSSe, PtTe₂, phosphorene, arsenene and PbI₂ (such as that of Sakano et al.), was worse: their hole barriers were 0.38 eV off (0.73 for phosphorene), and a change of channel 0.41 eV, against 0.73 for predicting none. Beyond those, only the dichalcogenides of Mo and W, PtSe₂, InSe and GaSe were compared. The other properties, the metallic compounds and most of the other contacts weren't.", "properties": {"electron barrier": {"bar": "missed, with an error of 0.23 eV in a change of contact in spectra, against 0.20 for predicting no change, though it met the bar in devices and, over all the spectra, for a change of channel", "least_change_taken_as_resolved": "0.45 eV"}, "hole barrier": {"bar": "missed, with an error of 0.23 eV in a change of contact in spectra, against 0.20 for predicting no change, though it met the bar in devices and, over all the spectra, for a change of channel", "least_change_taken_as_resolved": "0.45 eV"}}, "failed": {"a barrier's change between two contacts, against spectra": "an error in a change of 0.23 eV, against a bar of 0.40 and 0.20 for predicting no change, though it beat that against devices"}}, "limits": "This is an ideal, clean and static contact to an undoped sheet, unlike a metal that is evaporated straight onto one. The free sheet's edges are moved rigidly, which leaves out the contact's screening of the gap and the mixing of their states. Barriers read from transistors can be far lower. Only pure Fe, Co and Ni have spin, and no charge density wave is looked for. The sheet can shift one thin slab's work function by up to about 0.3 eV.", "notes": ["its edges are moved with the potential at its middle, so once carriers enter a band that lies on one side, the barriers can be off by about 0.3 eV"], "definitions": "The electron barrier is the sheet's conduction edge less the Fermi level, and the hole barrier the Fermi level less its valence edge. The spacing is between the two facing planes of atoms. The work of separation parts the two without letting either relax.", "free_sheet": {"structure": "Janus 2H", "lattice_A": [3.237, 3.237], "ionisation_energy_eV": 6.376, "electron_affinity_eV": 4.429}, "values": {"electron_barrier_eV": 0.767, "hole_barrier_eV": 1.18, "work_function_of_slab_underside_eV": 5.225, "vacuum_level_change_on_adding_sheet_eV": -0.762, "rigid_work_of_separation_J_per_m2": 0.317, "spacing_between_outer_planes_A": 3.289}, "cells": [{"contact_thickness": "2 layers", "contact_strains": [-0.0287, -0.0287], "area_A2": 9.07, "weight": 0.277, "values": {"electron_barrier_eV": 0.702, "hole_barrier_eV": 1.245, "work_function_of_slab_underside_eV": 5.128, "vacuum_level_change_on_adding_sheet_eV": -0.731, "rigid_work_of_separation_J_per_m2": 0.364, "spacing_between_outer_planes_A": 3.143}, "largest_force_eV_per_A": 0.008, "structure_from_learned_potential": {"cell_A": [[3.237, 0.0, 0.0], [-1.618, 2.803, 0.0], [0.0, 0.0, 30.043]], "symbols": ["Mo", "S", "Se", "Se", "V", "Se", "Se", "V", "Se"], "positions_A": [[1.61, 2.832, 21.361], [1.612, 4.702, 19.832], [1.611, 4.702, 23.043], [-0.002, 0.012, 16.628], [1.617, 0.943, 15.038], [-0.002, 1.88, 13.448], [0.0, 0.0, 10.184], [1.618, 0.934, 8.594], [0.0, 1.869, 7.0]]}, "structure_after_dft": {"cell_A": [[3.237, 0.0, 0.0], [-1.618, 2.803, 0.0], [0.0, 0.0, 30.043]], "symbols": ["Mo", "S", "Se", "Se", "V", "Se", "Se", "V", "Se"], "positions_A": [[1.615, 2.826, 21.264], [1.615, 4.694, 19.74], [1.615, 4.695, 22.954], [-0.002, 0.013, 16.597], [1.616, 0.948, 15.001], [-0.002, 1.882, 13.422], [0.0, 0.0, 10.303], [1.618, 0.934, 8.724], [0.0, 1.869, 7.125]]}}, {"contact_thickness": "2 layers", "contact_strains": [0.011, 0.011], "area_A2": 117.94, "weight": 0.723, "values": {"electron_barrier_eV": 0.792, "hole_barrier_eV": 1.156, "work_function_of_slab_underside_eV": 5.262, "vacuum_level_change_on_adding_sheet_eV": -0.774, "rigid_work_of_separation_J_per_m2": 0.3, "spacing_between_outer_planes_A": 3.345}, "largest_force_eV_per_A": 0.022, "structure_from_learned_potential": {"cell_A": [[-3.237, 11.212, 0.0], [-8.092, -8.409, 0.0], [0.0, 0.0, 29.946]], "symbols": ["Mo", "S", "Se", "Mo", "S", "Se", "Mo", "S", "Se", "Mo", "S", "Se", "Mo", "S", "Se", "Mo", "S", "Se", "Mo", "S", "Se", "Mo", "S", "Se", "Mo", "S", "Se", "Mo", "S", "Se", "Mo", "S", "Se", "Mo", "S", "Se", "Mo", "S", "Se", "Se", "Se", "Se", "Se", "Se", "Se", "Se", "Se", "Se", "Se", "Se", "Se", "V", "V", "V", "V", "V", "V", "V", "V", "V", "V", "V", "V", "Se", "Se", "Se", "Se", "Se", "Se", "Se", "Se", "Se", "Se", "Se", "Se", "Se", "Se", "Se", "Se", "Se", "Se", "Se", "Se", "Se", "Se", "Se", "Se", "V", "V", "V", "V", "V", "V", "V", "V", "V", "V", "V", "V", "Se", "Se", "Se", "Se", "Se", "Se", "Se", "Se", "Se", "Se", "Se", "Se"], "positions_A": [[-13.95, -3.389, 21.262], [-13.949, -1.523, 19.726], [-13.953, -1.518, 22.94], [-15.574, -0.589, 21.256], [-15.58, 1.279, 19.73], [-15.575, 1.278, 22.941], [-17.197, 2.213, 21.263], [-17.196, 4.085, 19.747], [-17.193, 4.083, 22.946], [-12.336, -0.586, 21.255], [-12.339, 1.284, 19.725], [-12.338, 1.282, 22.939], [-13.958, 2.212, 21.258], [-13.958, 4.077, 19.732], [-13.952, 4.082, 22.941], [-15.572, 5.016, 21.264], [-15.567, 6.881, 19.735], [-15.568, 6.888, 22.943], [-10.722, 2.22, 21.258], [-10.714, 4.09, 19.726], [-10.719, 4.089, 22.938], [-12.337, 5.018, 21.255], [-12.337, 6.886, 19.723], [-12.336, 6.887, 22.937], [-13.953, 7.822, 21.256], [-13.954, 9.695, 19.725], [-13.956, 9.692, 22.938], [-7.484, 2.22, 21.267], [-7.472, 4.089, 19.739], [-7.481, 4.091, 22.944], [-9.099, 5.023, 21.257], [-9.098, 6.892, 19.724], [-9.101, 6.89, 22.937], [-10.721, 7.822, 21.253], [-10.727, 9.697, 19.73], [-10.724, 9.689, 22.94], [-12.34, 10.629, 21.259], [-12.337, 12.506, 19.736], [-12.342, 12.497, 22.943], [-0.0, -0.002, 16.296], [-1.616, 5.608, 16.296], [-2.428, 2.346, 16.29], [-3.231, -0.928, 16.294], [-4.05, -4.204, 16.297], [-4.046, 7.942, 16.301], [-4.863, 4.678, 16.287], [-5.66, 1.406, 16.275], [-6.465, -1.869, 16.29], [-7.284, -5.14, 16.295], [-8.099, 3.732, 16.283], [-8.896, 0.46, 16.288], [-1.888, 0.469, 14.754], [-3.502, 6.08, 14.756], [-4.311, 2.812, 14.746], [-5.116, -0.473, 14.749], [-5.931, -3.744, 14.753], [-2.694, -2.805, 14.758], [-6.746, 5.14, 14.75], [-7.555, 1.865, 14.745], [-8.354, -1.406, 14.751], [-1.076, 3.742, 14.752], [-6.752, -7.009, 14.751], [-10.792, 0.932, 14.756], [-1.347, -1.401, 13.22], [-2.965, 4.21, 13.216], [-3.772, 0.937, 13.215], [-4.581, -2.336, 13.218], [-5.396, -5.605, 13.216], [-5.394, 6.544, 13.219], [-6.204, 3.273, 13.214], [-7.01, -0.001, 13.214], [-7.819, -3.27, 13.215], [-0.54, 1.87, 13.216], [-9.443, 2.335, 13.216], [-2.157, 7.475, 13.218], [0.0, 0.0, 10.079], [-1.618, 5.606, 10.079], [-2.428, 2.336, 10.079], [-3.237, -0.934, 10.079], [-4.046, -4.204, 10.079], [-4.046, 7.942, 10.079], [-4.855, 4.672, 10.079], [-5.664, 1.402, 10.079], [-6.473, -1.869, 10.079], [-7.282, -5.139, 10.079], [-8.092, 3.737, 10.079], [-8.901, 0.467, 10.079], [-1.888, 0.467, 8.544], [-3.506, 6.073, 8.544], [-4.316, 2.803, 8.544], [-5.125, -0.467, 8.544], [-5.934, -3.737, 8.544], [-2.697, -2.803, 8.544], [-6.743, 5.139, 8.544], [-7.552, 1.869, 8.544], [-8.361, -1.402, 8.544], [-1.079, 3.737, 8.544], [-6.743, -7.008, 8.544], [-10.789, 0.934, 8.544], [-1.349, -1.402, 7.0], [-2.967, 4.204, 7.0], [-3.776, 0.934, 7.0], [-4.585, -2.336, 7.0], [-5.394, -5.606, 7.0], [-5.394, 6.54, 7.0], [-6.204, 3.27, 7.0], [-7.013, 0.0, 7.0], [-7.822, -3.27, 7.0], [-0.539, 1.869, 7.0], [-9.44, 2.336, 7.0], [-2.158, 7.475, 7.0]]}, "structure_after_dft": {"cell_A": [[-3.237, 11.212, 0.0], [-8.092, -8.409, 0.0], [0.0, 0.0, 29.946]], "symbols": ["Mo", "S", "Se", "Mo", "S", "Se", "Mo", "S", "Se", "Mo", "S", "Se", "Mo", "S", "Se", "Mo", "S", "Se", "Mo", "S", "Se", "Mo", "S", "Se", "Mo", "S", "Se", "Mo", "S", "Se", "Mo", "S", "Se", "Mo", "S", "Se", "Mo", "S", "Se", "Se", "Se", "Se", "Se", "Se", "Se", "Se", "Se", "Se", "Se", "Se", "Se", "V", "V", "V", "V", "V", "V", "V", "V", "V", "V", "V", "V", "Se", "Se", "Se", "Se", "Se", "Se", "Se", "Se", "Se", "Se", "Se", "Se", "Se", "Se", "Se", "Se", "Se", "Se", "Se", "Se", "Se", "Se", "Se", "Se", "V", "V", "V", "V", "V", "V", "V", "V", "V", "V", "V", "V", "Se", "Se", "Se", "Se", "Se", "Se", "Se", "Se", "Se", "Se", "Se", "Se"], "positions_A": [[-13.944, -3.387, 21.182], [-13.944, -1.522, 19.651], [-13.949, -1.516, 22.867], [-15.57, -0.588, 21.173], [-15.582, 1.28, 19.655], [-15.574, 1.277, 22.87], [-17.195, 2.216, 21.184], [-17.196, 4.086, 19.676], [-17.191, 4.084, 22.881], [-12.332, -0.583, 21.174], [-12.338, 1.286, 19.649], [-12.336, 1.285, 22.866], [-13.958, 2.213, 21.176], [-13.96, 4.076, 19.656], [-13.948, 4.082, 22.869], [-15.57, 5.015, 21.186], [-15.564, 6.879, 19.663], [-15.562, 6.89, 22.872], [-10.72, 2.225, 21.176], [-10.712, 4.092, 19.647], [-10.717, 4.093, 22.864], [-12.336, 5.02, 21.169], [-12.336, 6.887, 19.642], [-12.332, 6.888, 22.86], [-13.948, 7.826, 21.172], [-13.952, 9.698, 19.648], [-13.953, 9.694, 22.867], [-7.48, 2.224, 21.19], [-7.466, 4.091, 19.666], [-7.478, 4.096, 22.875], [-9.095, 5.025, 21.173], [-9.095, 6.892, 19.644], [-9.1, 6.893, 22.862], [-10.718, 7.825, 21.167], [-10.726, 9.702, 19.655], [-10.724, 9.689, 22.867], [-12.34, 10.634, 21.178], [-12.335, 12.512, 19.664], [-12.342, 12.502, 22.873], [-0.018, -0.007, 16.324], [-1.603, 5.621, 16.319], [-2.43, 2.375, 16.306], [-3.215, -0.924, 16.322], [-4.052, -4.216, 16.324], [-4.046, 7.944, 16.341], [-4.873, 4.7, 16.303], [-5.65, 1.41, 16.271], [-6.435, -1.884, 16.306], [-7.291, -5.146, 16.315], [-8.123, 3.716, 16.291], [-8.89, 0.441, 16.301], [-1.913, 0.518, 14.77], [-3.492, 6.127, 14.768], [-4.323, 2.884, 14.768], [-5.057, -0.48, 14.767], [-5.911, -3.796, 14.769], [-2.685, -2.82, 14.77], [-6.796, 5.112, 14.769], [-7.563, 1.829, 14.768], [-8.279, -1.423, 14.77], [-1.075, 3.795, 14.769], [-6.819, -7.044, 14.768], [-10.806, 0.92, 14.768], [-1.354, -1.396, 13.25], [-2.963, 4.236, 13.228], [-3.772, 0.956, 13.232], [-4.571, -2.35, 13.237], [-5.413, -5.627, 13.224], [-5.398, 6.54, 13.246], [-6.215, 3.272, 13.229], [-6.988, -0.011, 13.227], [-7.802, -3.274, 13.22], [-0.556, 1.883, 13.225], [-9.455, 2.323, 13.234], [-2.14, 7.478, 13.241], [0.0, 0.0, 10.148], [-1.618, 5.606, 10.148], [-2.428, 2.336, 10.148], [-3.237, -0.934, 10.148], [-4.046, -4.204, 10.148], [-4.046, 7.942, 10.148], [-4.855, 4.672, 10.148], [-5.664, 1.402, 10.148], [-6.473, -1.869, 10.148], [-7.282, -5.139, 10.148], [-8.092, 3.737, 10.148], [-8.901, 0.467, 10.148], [-1.888, 0.467, 8.617], [-3.506, 6.073, 8.617], [-4.316, 2.803, 8.617], [-5.125, -0.467, 8.617], [-5.934, -3.737, 8.617], [-2.697, -2.803, 8.617], [-6.743, 5.139, 8.617], [-7.552, 1.869, 8.617], [-8.361, -1.402, 8.617], [-1.079, 3.737, 8.617], [-6.743, -7.008, 8.617], [-10.789, 0.934, 8.617], [-1.349, -1.402, 7.069], [-2.967, 4.204, 7.069], [-3.776, 0.934, 7.069], [-4.585, -2.336, 7.069], [-5.394, -5.606, 7.069], [-5.394, 6.54, 7.069], [-6.204, 3.27, 7.069], [-7.013, 0.0, 7.069], [-7.822, -3.27, 7.069], [-0.539, 1.869, 7.069], [-9.44, 2.336, 7.069], [-2.158, 7.475, 7.069]]}}], "notes_on_the_results": {"notes": ["in the second cell, the contact's top layer has distorted, by up to 0.09 Å, as in a charge density wave that fits this cell or by the sheet's pull, while the slab's bottom was held flat, so the barriers and the step in the vacuum level include any change that this makes in the contact", "the sheet is polar, so its ionisation energy and affinity are those of the side that faces the contact; on the free sheet's far side the vacuum level differs from that side's by −0.74 eV, in r²SCAN"]}, "run_times": ["starting structure from the learned potential PET-MAD, 2 runs (9 to 111 atoms): 14 to 19 s each on 16 vCPUs (Intel Xeon).", "r²SCAN+rVV10 relaxation in our DFT code (9 atoms): 26 s on 16 vCPUs (AMD EPYC).", "r²SCAN+rVV10 single point in our DFT code (9 atoms): 16 s on 16 vCPUs (AMD EPYC).", "r²SCAN+rVV10 single points on the whole and its two parts in our DFT code (9 atoms): 31 s on 16 vCPUs (Intel Xeon).", "r²SCAN+rVV10 relaxation in our DFT code (111 atoms): 862 s on 60 vCPUs (AMD EPYC).", "r²SCAN+rVV10 single point in our DFT code (111 atoms): 190 s on 60 vCPUs (AMD EPYC).", "r²SCAN+rVV10 single points on the whole and its two parts in our DFT code (111 atoms): 158 s on 60 vCPUs (AMD EPYC)."]}